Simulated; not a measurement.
{"formula": "C5H4OS3", "space_group": "P2_1/c", "property": "orbital make-up of the electronic states", "method": {"name": "r²SCAN+rVV10, with Löwdin's projections of the states", "program": "our DFT code", "known_error": "In our tests on 61 crystals, our DFT code and VASP agreed within 0.05 eV on a centre and 1 point on a share nine times in ten, but another choice of orbitals often changes a share by 10 to 60% of itself, and typically moves a centre by 0.1 eV, or by 0.3 for an early metal's d and 0.7 for a metal's p."}, "notes": ["Our DFT code projects the states on free atoms' orbitals, made orthogonal by Löwdin's method, and our own script averages over energy, so counts and shares are approximate.", "A shell's centre is the mean energy of the middle 80% of its filled states, over all its element's atoms, and its marks are the means around their 10% and 90% points. Its count includes its share of the bonds, so a formally empty shell has one too.", "Energies are from the valence-band top, and states are counted down to −12 eV. A shell may have gaps between its marks, so its centre is a mean and needn't be a level. Weight in a distant band can pull a mark far out, and the centre too.", "The shares of the highest filled and the lowest empty state are means over any states that are degenerate with them. Those within 0.3 eV can differ, since a flatter band nearby can outweigh that state.", "The rest of the states lies in shells that aren't named, such as most elements' outer s, or in no orbital, as between the atoms.", "The remaining notes are on the crystal's structure and ground state.", "In a crystal of molecules, the gap in r²SCAN+rVV10 was typically 35 to 45% narrower than by G₀W₀ in our tests."], "caution": "Some of these results are doubtful; see the notes after them.", "values": {"filled_shells": {"C 2p": {"electrons_per_atom": 2.6, "centre_eV": -5.88, "lower_mark_eV": -9.6, "upper_mark_eV": -2.7}, "H 1s": {"electrons_per_atom": 0.7, "centre_eV": -6.07, "lower_mark_eV": -10.3, "upper_mark_eV": -3.0}, "O 2p": {"electrons_per_atom": 4.6, "centre_eV": -4.77, "lower_mark_eV": -7.8, "upper_mark_eV": -1.8}, "S 3p": {"electrons_per_atom": 3.8, "centre_eV": -3.92, "lower_mark_eV": -8.3, "upper_mark_eV": -1.0}}, "shares_within_0.3_eV_of_the_valence_band_top_percent": {"S 3p": 51, "C 2p": 35, "O 2p": 6, "H 1s": 5, "the rest": 2}, "shares_within_0.3_eV_of_the_conduction_band_bottom_percent": {"C 2p": 41, "S 3p": 25, "O 2p": 17, "H 1s": 1, "the rest": 16}, "shares_of_the_highest_filled_state_percent": {"S 3p": 51, "C 2p": 35, "O 2p": 7, "H 1s": 5, "the rest": 2}, "shares_of_the_lowest_empty_state_percent": {"C 2p": 40, "S 3p": 22, "O 2p": 19, "H 1s": 1, "the rest": 18}}, "structure": {"cell": {"a": 3.943, "b": 10.972, "c": 14.595, "beta": 96.35}, "sites": [["C", "4e", 0.029, 0.1273, 0.4202], ["C", "4e", 0.0888, 0.6893, 0.9939], ["C", "4e", 0.1332, 0.2282, 0.3602], ["C", "4e", 0.1671, 0.1607, 0.9], ["C", "4e", 0.402, 0.1332, 0.7421], ["H", "4e", 0.0033, 0.1429, 0.5698], ["H", "4e", 0.1767, 0.5717, 0.1146], ["H", "4e", 0.2447, 0.0656, 0.4385], ["H", "4e", 0.365, 0.6964, 0.9979], ["O", "4e", 0.4731, 0.593, 0.8238], ["S", "4e", 0.0774, 0.1538, 0.0143], ["S", "4e", 0.2607, 0.2136, 0.2512], ["S", "4e", 0.3272, 0.0429, 0.8395]], "relaxed_in": "r²SCAN+rVV10", "starting_structure": "a measured one from the Crystallography Open Database"}, "ground_state": {"method": "r²SCAN+rVV10", "program": "our DFT code", "energy_above_hull_meV_per_atom": 211, "magnetic_order": "none"}, "notes_on_the_results": {"notes": ["What a shell has below the lowest energy that is counted, as in the 2s bands of N, O and F, is left out, so its count can be short. That limit may run through a band here, so the marks and centres of H 1s may depend on it.", "The remaining notes are on the crystal's structure and ground state.", "Its volume ends 6% smaller than in the measured structure from which it began. The calculation leaves out thermal and zero-point expansion."]}, "run_times": {"this_property": ["Our DFT code, r²SCAN+rVV10 single point with density of states (52 atoms, 63 k-points, 280-point k-mesh for the density of states): 82 s on 16 vCPUs (AMD EPYC)."]}}